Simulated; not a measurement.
{"formula": "LiEuGaF6", "space_group": "P-31c", "property": "magnetic ordering temperature, exchange couplings and magnons", "method": {"name": "r²SCAN+U (U = 5.4 eV on Eu) linear response, with a classical Monte Carlo", "program": "The DFT code and UppASD 6.0.2", "known_error": "In our tests its ordering temperature was within a fifth of the measured one for two antiferromagnetic insulators of Eu, but up to nearly twice it for two ferromagnetic ones and for MnF₂, and 14 to 41% too low for 9 of 12 insulators of 3d elements."}, "notes": ["These values belong to the calculated collinear order, which may well not be the real one, and another order would have others.", "The spins are turned slightly, with all the electrons free to relax, and the energy is mapped on E = −Σ J e·e over pairs of unit vectors, so a positive J favours parallel spins.", "The response is on a k-mesh of 108 points, with 192 empty bands and a smearing of 0.05 eV.", "The remaining notes are on the crystal's structure and ground state.", "r²SCAN can make the volume of a compound of divalent Eu 5% too small.", "Going by its formulas, the lowest mixture of competing phases holds more trivalent Eu than the crystal does. r²SCAN binds that ion too weakly, and so puts the crystal too low against that mixture, by up to about 30 meV per atom.", "r²SCAN puts europium's filled 4f states too high, so the real gap may be much wider than r²SCAN's.", "r²SCAN can choose the wrong magnetic order, or give one to a crystal that really has none."], "caution": "Some of these results are doubtful; see the notes after them.", "values": {"curie_temperature_K": null}, "structure": {"cell": {"a": 5.144, "c": 10.447}, "sites": [["Li", "2c", "1/3", "2/3", 0.25], ["Eu", "2b", 0, 0, 0], ["Ga", "2d", "2/3", "1/3", 0.25], ["F", "12i", 0.0175, 0.3796, 0.6466]], "relaxed_in": "r²SCAN", "starting_structure": "a guess, made by putting other elements into another crystal's structure, and relaxing or resizing it with learned potentials"}, "ground_state": {"method": "r²SCAN", "program": "dft", "energy_above_hull_meV_per_atom": 45, "magnetic_order": "ferromagnetic", "kind_of_order_is_decided_in_this_method": false}, "notes_on_the_results": {"notes": ["In this calculation it is an insulator. Its spins are Eu 7.00 μB, with what they induce around them.", "No coupling reaches 0.01 meV, so its spins are as good as free, and there are no values.", "In our tests this response put near neighbours' couplings up to about 4 meV too far in favour of the order that it started from. With couplings as weak as these, that can decide whether the order is stable, and raise its temperature and its magnons' energies and speeds.", "The remaining notes are on the crystal's structure and ground state.", "The magnetic order is undecided, since the lowest states are too close to rank with confidence.", "The gap depends on the order: in r²SCAN and on the same k-points, another state, with opposed spins and no net moment, has a gap that is 0.10 eV wider."]}, "run_times": {"this_property": ["r²SCAN+U single point (18 atoms, 75 k-points, spin-polarised, light settings): 15 s on 4 vCPUs (Intel Xeon).", "r²SCAN+U single point with exchange couplings (18 atoms, 108 k-points, spin-polarised): 2.8 min on 16 vCPUs (Intel Xeon).", "Together these used 46 vCPU-minutes."]}}